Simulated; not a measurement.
{"fragment": "Zr(cyclo[C(CH2)CHCHCHCH])", "formula": "ZrC6H6", "face": "D0₂₃-ZrAl₃(110)", "about": "Part of a network of reactions for the thermal atomic layer deposition of ZrAl3 on itself. The slab was cut from the crystal at rev-vdW-DF2's lattice (a = 4.007, c = 17.296 Å), and is 8.6 Å thick, with its lowest 57% of atoms held and Al outermost. In rev-vdW-DF2 it had the lowest surface energy of 26 endings of 5 low-index faces that aren't polar, each in its smallest cell, at chemical potentials midway between those of the film's equilibria with its two neighbouring solids. In rev-vdW-DF2's tests of this slab with Cl, CO and an adatom, a finer k-mesh than the energies' moved an energy of adsorption by up to 0.03 eV (1.9%), a wider cell (where the site was the same) by 0.01 eV (0.7%), and more held layers by 0.05 eV (3.6%), where the percentages are of those energies' mean size. The film is taken to be this form of the crystal, though it may grow in another, or be amorphous.", "method": "Plane-wave PAW DFT. rev-vdW-DF2 made the structures and vibrations, from starts that learned potentials proposed, and r²SCAN+rVV10, optB88-vdW and RPBE are single points on those structures. optB88-vdW is close kin to rev-vdW-DF2, so their agreement shows little, and RPBE has no dispersion, so it binds large fragments too weakly. A star marks what is adsorbed. Each fragment is alone in its cell on a clean face, where a film that grows is crowded and rough. Energies are electronic, with no zero-point energy unless they say so. The slab is Al66Zr18, with its lowest 48 atoms held, in a cell of 1.47 nm² by 25 Å, with a dipole correction. Its k-mesh is 2×2 shifted for structures and 3×3 shifted for energies, which are extrapolated from a Gaussian smearing of 0.2 eV. Each energy had a search for lower electronic states. rev-vdW-DF2's also tested for a magnet, and the other methods have spin only where it found one. Free molecules and solids were relaxed in rev-vdW-DF2 too, in cells and meshes of their own, and each method has one cutoff for them and the slab. Atoms count as bonded within 1.22 times the sum of their covalent radii plus 0.1 Å, and hollows of different stacking aren't told apart. Wavenumbers are with the slab held still, so by the reduced mass the stretch of a bond to one of its atoms is too low, by up to about half where that atom is much the lighter.", "search": "The learned potential PET-MAD relaxed 112 starts, which were made by docking it at random sites. It then tried 96 changes to the lowest. Another learned potential relaxed 144 more starts. DFT relaxed 3 of the proposed structures.", "known_errors": ["Against 9 binding energies of H, O and small molecules on Ru, Rh and Ir, derived from measurements, the mean absolute error was 0.33 eV (29% of the mean size) in rev-vdW-DF2, 0.49 (43%) in r²SCAN+rVV10, 0.33 (29%) in optB88-vdW and 0.29 (25%) in RPBE. In rev-vdW-DF2, all of them were too strong. RPBE's error is mostly that of NH₃ and two alkanes, which it binds too weakly or not at all. In rev-vdW-DF2, 7 differences between them of over 0.2 eV (0.61 on average) were 25% off, and 100% had the right sign. So rev-vdW-DF2 missed our pass mark (0.2 eV and 25%, with differences under 50% off and 85% right in sign). Trends between faces are barely tested. No measured case had a halogen, a precursor or a large ligand, or was on Mo or a compound.", "In all 26 whole reactions that were checked against tabulated enthalpies (of metal halides, carbonyls and RuO₄), all four methods put the way from the gaseous precursor to the film too far uphill, by a mean 1.6 to 1.9 eV a molecule (47% to 57% of the mean size). Their spread doesn't show this error, and how it's shared among the steps is unknown.", "A random 75 early fragments were searched again, about three times as hard and from another seed. In rev-vdW-DF2 that found a state over 0.1 eV lower (3% of a mean formation energy) in 6 of them, by at most 0.8 eV. The larger ones among them had had about 50 to 65 starts on PET-MAD, where later ones have 112."], "first_starts_that_became_something_else_on_PET-MAD": {"ZrH(cyclo[C(CH2)CHCCHCH])*": 2, "ZrH(cyclo[C(CH2)CCHCHCH])*": 1}, "formation_energy_eV": {"reaction": "Zr(solid) + 6 CH4(g) → Zr(cyclo[C(CH2)CHCHCHCH])* + 9 H2(g)", "rev-vdW-DF2": 4.44, "r²SCAN+rVV10": 5.06, "optB88-vdW": 4.42, "RPBE": 5.78, "range": "1.36 eV, 28% of their mean size (0.64 eV without RPBE)", "signs": "agree"}, "in_rev-vdW-DF2": {"bonded": "Zr to 5 Al; C to 1 Al", "bonds_to_the_slab_Å": {"Zr1–Al(s)": [2.77, 2.87, 2.89, 2.91, 2.95], "C2–Al(s)": [2.4]}, "own_bonds_Å": {"Zr1–C2": 2.62, "Zr1–C5": 2.28, "C2–C5": 1.45, "Zr1–C6": 2.42, "C5–C6": 1.45, "Zr1–C8": 2.59, "C6–C8": 1.42, "Zr1–C10": 2.58, "C8–C10": 1.42, "Zr1–C12": 2.41, "C5–C12": 1.45, "C10–C12": 1.42}, "bader_charge_e": 0.3, "bader_charges_e": {"Zr1": 1.25, "C2": -0.46, "C5": -0.13, "C6": -0.18, "C8": -0.13, "C10": -0.12, "C12": -0.18}, "work_function_eV": {"clean": 4.21, "with_it": 3.99}, "largest_move_of_a_slab_atom_Å": 0.41, "wavenumbers_cm-1": "45 68 74 107 125 149 263 272 305 363 449 589 635 698 726 746 769 806 828 873 910 931 996 1029 1038 1056 1224 1235 1311 1366 1405 1410 1429 2972 3058 3128 3134 3142 3150", "poses_and_their_eV_above_it_on_the_structures_mesh": [["Zr to 5 Al; C to 1 Al", 0.0], ["Zr to 5 Al; C to 1 Al", 0.03], ["Zr to 5 Al and 1 Zr; C to 1 Al", 0.28]], "structure_Å": "Zr1 0.00 0.00 1.25; C2 -2.40 0.24 2.26; H3 -2.99 -0.68 2.37; H4 -3.03 1.14 2.22; C5 -1.24 0.34 3.13; C6 -0.37 1.49 3.13; H7 -0.68 2.51 2.95; C8 0.95 1.04 3.42; H9 1.84 1.66 3.49; C10 0.91 -0.36 3.65; H11 1.76 -0.99 3.91; C12 -0.43 -0.81 3.48; H13 -0.78 -1.83 3.56; Al(s) 0.07 -0.09 -1.52; Al(s) 0.62 -2.61 0.13; Al(s) 2.62 -0.61 0.05; Al(s) -0.45 2.44 -0.23; Al(s) -2.48 0.39 -0.13"}, "run_times": ["a search for a fragment's poses with the learned potential PET-MAD (97 atoms): 785 s on 16 vCPUs (AMD EPYC).", "relaxations with a learned potential, and not DFT (97 atoms): 19 s on one shared H100.", "rev-vdW-DF2 relaxation of a slab, 4 runs (84 to 97 atoms): 34 to 241 s each on 16 vCPUs (AMD EPYC, Intel Xeon).", "rev-vdW-DF2 single point on a slab, with a search for lower electronic states, 3 runs (84 to 97 atoms): 63 to 536 s each on 16 vCPUs (AMD EPYC, Intel Xeon).", "r²SCAN+rVV10 single point on a slab, with a search for lower electronic states, 2 runs (84 to 97 atoms): 99 to 267 s each on 16 vCPUs (AMD EPYC, Intel Xeon).", "optB88-vdW single point on a slab, with a search for lower electronic states, 2 runs (84 to 97 atoms): 56 to 67 s each on 16 vCPUs (AMD EPYC, Intel Xeon).", "RPBE single point on a slab, with a search for lower electronic states, 2 runs (84 to 97 atoms): 31 to 41 s each on 16 vCPUs (AMD EPYC, Intel Xeon).", "rev-vdW-DF2 force constants of an adsorbate by finite differences in the DFT code, 3 runs (97 atoms): 343 to 493 s each on 16 vCPUs (AMD EPYC)."]}